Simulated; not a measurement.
{"formula": "Dy5(BO3)2F9", "space_group": "C2/c", "property": "band gap", "method": {"name": "HSE06, without phonons or spin–orbit coupling", "program": "our DFT code"}, "notes": ["Real 4f levels can lie within the gap, and absorb light below it.", "Coordinates of k are in the reciprocal axes of the conventional cell.", "The remaining notes are on the crystal's structure and ground state.", "Dy is calculated as trivalent, with its 4f electrons held in the core, so their moment and levels are left out. Its PAW file is pslibrary's, regenerated with an added f projector that was set by agreement with VASP."], "values": {"band_gap_eV": 7.98, "gap_type": "direct", "valence_top_at": "Γ", "conduction_bottom_at": "Γ", "least_direct_gap_eV": 7.98}, "structure": {"cell": {"a": 20.326, "b": 6.074, "c": 8.228, "beta": 100.08}, "sites": [["Dy", "4e", 0, 0.1076, 0.25], ["Dy", "8f", 0.1101, 0.3886, 0.904], ["Dy", "8f", 0.194, 0.121, 0.3186], ["B", "8f", 0.1116, 0.0964, 0.5615], ["O", "8f", 0.0915, 0.2391, 0.4343], ["O", "8f", 0.0928, 0.1034, 0.7143], ["O", "8f", 0.159, 0.0591, 0.0382], ["F", "4e", 0, 0.4848, 0.25], ["F", "8f", 0.0313, 0.1798, 0.9833], ["F", "8f", 0.1323, 0.4242, 0.1838], ["F", "8f", 0.2111, 0.4248, 0.4808], ["F", "8f", 0.2236, 0.2252, 0.7882]], "relaxed_in": "r²SCAN", "starting_structure": "a calculated one from the Materials Project"}, "ground_state": {"method": "r²SCAN", "program": "our DFT code", "energy_above_hull_meV_per_atom": 12, "band_gap_eV": 6.78, "magnetic_order_without_4f_moments": "none"}, "notes_on_the_results": {"notes": ["The valence bands are as high at the zone-boundary point k = (1, 0, 0), to within 0.01 eV."], "on_the_method": {"known_error": "In our tests on 19 crystals other than halides to which it gave over 6 eV, HSE06 missed the measured gap, mostly an edge of absorption, by 0.65 eV on average, and was usually too narrow."}}, "run_times": {"this_property": ["Our DFT code, HSE06 single point with band energies (44 atoms, 15 k-points, bands at 5 k-points): 8.9 min on 16 vCPUs (AMD EPYC)."]}}